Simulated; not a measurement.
{"material": "amorphous Al₀.₆Ta₀.₄O₁.₃₈N₀.₃₅ on GaN", "family": "amorphous insulators on GaN and silicon carbide", "design": {"channel": "GaN", "host": "Al", "guest": "Ta", "share": 0.4, "nitrogen": 0.2}, "what": "one periodic stack of amorphous Al₀.₆Ta₀.₄O₁.₃₈N₀.₃₅ and GaN(0001), with two interfaces", "formula": "Al27Ga120Ta18H18N137O69", "method": "Quenched from the melt with the learned potential PET-MAD, and partly relaxed in r²SCAN with the channel's inner planes held. The barriers use this stack's line-up, HSE06 edges for the channel, and dielectric-dependent PBE0 edges for the vibrating glass. The channel is two mirrored halves, whose backs are capped with hydrogen and face each other across a gap.", "check_against_measurements": {"summary": "Barriers for holes were compared with 18 photoemission values from three groups, mostly of simple oxides on GaN. A change of insulator within one group's values was 0.63 eV off, against 1.03 eV for predicting no change, but among the metal oxides alone it was hardly better than predicting no change. Barriers for electrons failed the same check (1.6 eV off, no better than no change), and oxynitrides, the interface's own dipole and the other properties are unchecked.", "properties": {"barrier for holes": {"bar": "missed, with an error in a change of 0.63 eV, where 0.5 was allowed and predicting no change gives 1.03", "least_change_taken_as_resolved": "0.65 eV"}}, "failed": {"barrier for electrons": "an error in a change of 1.63 eV, against a bar of 0.50 and 1.60 for predicting no change"}}, "known_limit": "Against 12 measured cases on GaN and SiC, ten of this method's conduction edges were within about 0.8 eV, as often high as low. MgO's was about 3 eV too low, and that of an oxide of Al and Ti 1.5 eV too high. So a change in the barrier for electrons between insulators was no better than predicting none.", "caveats": ["By our own rule, a cell is partly crystallised if its cations' strongest Bragg peak is over half a perfect crystal's. Glassy ones have 0.15 to 0.4 of it, and some lie between.", "The hybrid's gaps of these glasses can miss those of real films by about 2 eV either way. Silica's is 9.9 eV against a measured 8.9 (Afanas'ev and Stesmans, 2000), and MgO's barriers on GaN are 2.3 eV for holes and 0.1 for electrons, against a measured 1.2 and 2.8 (Supardan and colleagues, 2019)."], "against_photoemission": "This very pair wasn't compared. In the check's Al₂O₃ on GaN, the insulator's conduction edge over the channel's valence edge is 0.13 eV above the median of 3 series of measurements (whose values span 0.8 eV), and the barrier for holes is within 0.1 eV of the median of 2 series of measurements (whose values span 0.8 eV). In the check's Al₀.₆₄Ti₀.₃₆O₁.₆₈ on GaN, the insulator's conduction edge over the channel's valence edge is 1.55 eV above one group's measured value, and the barrier for holes is 0.66 eV above one group's measured value. Nitrogen moves the valence edge, and this design may miss by another amount.", "quench_ps": 13.8, "partly_crystallised": false, "strongest_bragg_peak_of_the_cations": 0.219, "barriers_ev": {"electrons": 1.468, "holes": 0.21}, "r2scan_gap_at_one_k_point_ev": 1.383, "largest_force_left_ev_angstrom": 0.101, "structure_from_learned_potential": {"lattice_angstrom": [[9.567, 5.524, 0.0], [-9.567, 5.524, 0.0], [0.0, 0.0, 46.118]], "sites_fractional": [["Ga", 0.9993, 0.5009, 0.6074], ["Ga", 0.1624, 0.8329, 0.6053], ["Ga", 0.0038, 0.0006, 0.6037], ["Ga", 0.1672, 0.3353, 0.6087], ["Ga", 0.3314, 0.6657, 0.6064], ["Ga", 0.3315, 0.1725, 0.6096], ["Ga", 0.4984, 0.503, 0.6114], ["Ga", 0.6653, 0.8338, 0.6058], ["Ga", 0.4982, 0.001, 0.6098], ["Ga", 0.668, 0.3349, 0.6085], ["Ga", 0.8281, 0.6671, 0.6098], ["Ga", 0.8353, 0.1662, 0.607], ["N", 0.1641, 0.6655, 0.5931], ["N", 0.3323, 0.0042, 0.5959], ["N", 0.1685, 0.1725, 0.5933], ["N", 0.3332, 0.4996, 0.5945], ["N", 0.4982, 0.8357, 0.5945], ["N", 0.5018, 0.3371, 0.5957], ["N", 0.6633, 0.665, 0.5946], ["N", 0.8339, 0.0002, 0.5934], ["N", 0.6669, 0.1663, 0.5954], ["N", 0.8342, 0.5038, 0.5949], ["N", 0.9929, 0.8268, 0.5925], ["N", 0.0001, 0.335, 0.5946], ["Ga", 0.166, 0.6659, 0.5513], ["Ga", 0.3339, 0.0016, 0.5525], ["Ga", 0.1682, 0.1685, 0.5515], ["Ga", 0.3339, 0.4995, 0.5522], ["Ga", 0.4995, 0.834, 0.5519], ["Ga", 0.5003, 0.3345, 0.5529], ["Ga", 0.6661, 0.6653, 0.5522], ["Ga", 0.8333, 0.0001, 0.5511], ["Ga", 0.6664, 0.1667, 0.5524], ["Ga", 0.8336, 0.5011, 0.5523], ["Ga", 0.9982, 0.8311, 0.5509], ["Ga", 0.0007, 0.3338, 0.5519], ["N", 0.0, 0.5, 0.5382], ["N", 0.1667, 0.8333, 0.5382], ["N", 0.0, 0.0, 0.5382], ["N", 0.1667, 0.3333, 0.5382], ["N", 0.3333, 0.6667, 0.5382], ["N", 0.3333, 0.1667, 0.5382], ["N", 0.5, 0.5, 0.5382], ["N", 0.6667, 0.8333, 0.5382], ["N", 0.5, 0.0, 0.5382], ["N", 0.6667, 0.3333, 0.5382], ["N", 0.8333, 0.6667, 0.5382], ["N", 0.8333, 0.1667, 0.5382], ["Ga", 0.0, 0.5, 0.4958], ["Ga", 0.1667, 0.8333, 0.4958], ["Ga", 0.0, 0.0, 0.4958], ["Ga", 0.1667, 0.3333, 0.4958], ["Ga", 0.3333, 0.6667, 0.4958], ["Ga", 0.3333, 0.1667, 0.4958], ["Ga", 0.5, 0.5, 0.4958], ["Ga", 0.6667, 0.8333, 0.4958], ["Ga", 0.5, 0.0, 0.4958], ["Ga", 0.6667, 0.3333, 0.4958], ["Ga", 0.8333, 0.6667, 0.4958], ["Ga", 0.8333, 0.1667, 0.4958], ["N", 0.1667, 0.6667, 0.4819], ["N", 0.3333, 1.0, 0.4819], ["N", 0.1667, 0.1667, 0.4819], ["N", 0.3333, 0.5, 0.4819], ["N", 0.5, 0.8333, 0.4819], ["N", 0.5, 0.3333, 0.4819], ["N", 0.6667, 0.6667, 0.4819], ["N", 0.8333, 1.0, 0.4819], ["N", 0.6667, 0.1667, 0.4819], ["N", 0.8333, 0.5, 0.4819], ["N", 0.0, 0.8333, 0.4819], ["N", 1.0, 0.3333, 0.4819], ["Ga", 0.1667, 0.6667, 0.4394], ["Ga", 0.3333, 1.0, 0.4394], ["Ga", 0.1667, 0.1667, 0.4394], ["Ga", 0.3333, 0.5, 0.4394], ["Ga", 0.5, 0.8333, 0.4394], ["Ga", 0.5, 0.3333, 0.4394], ["Ga", 0.6667, 0.6667, 0.4394], ["Ga", 0.8333, 1.0, 0.4394], ["Ga", 0.6667, 0.1667, 0.4394], ["Ga", 0.8333, 0.5, 0.4394], ["Ga", 0.0, 0.8333, 0.4394], ["Ga", 1.0, 0.3333, 0.4394], ["N", 0.0, 0.5, 0.4256], ["N", 0.1667, 0.8333, 0.4256], ["N", 0.0, 0.0, 0.4256], ["N", 0.1667, 0.3333, 0.4256], ["N", 0.3333, 0.6667, 0.4256], ["N", 0.3333, 0.1667, 0.4256], ["N", 0.5, 0.5, 0.4256], ["N", 0.6667, 0.8333, 0.4256], ["N", 0.5, 0.0, 0.4256], ["N", 0.6667, 0.3333, 0.4256], ["N", 0.8333, 0.6667, 0.4256], ["N", 0.8333, 0.1667, 0.4256], ["Ga", 0.0, 0.5, 0.3831], ["Ga", 0.1667, 0.8333, 0.3831], ["Ga", 0.0, 0.0, 0.3831], ["Ga", 0.1667, 0.3333, 0.3831], ["Ga", 0.3333, 0.6667, 0.3831], ["Ga", 0.3333, 0.1667, 0.3831], ["Ga", 0.5, 0.5, 0.3831], ["Ga", 0.6667, 0.8333, 0.3831], ["Ga", 0.5, 0.0, 0.3831], ["Ga", 0.6667, 0.3333, 0.3831], ["Ga", 0.8333, 0.6667, 0.3831], ["Ga", 0.8333, 0.1667, 0.3831], ["N", 0.1667, 0.6667, 0.3692], ["N", 0.3333, 1.0, 0.3692], ["N", 0.1667, 0.1667, 0.3692], ["N", 0.3333, 0.5, 0.3692], ["N", 0.5, 0.8333, 0.3692], ["N", 0.5, 0.3333, 0.3692], ["N", 0.6667, 0.6667, 0.3692], ["N", 0.8333, 1.0, 0.3692], ["N", 0.6667, 0.1667, 0.3692], ["N", 0.8333, 0.5, 0.3692], ["N", 0.0, 0.8333, 0.3692], ["N", 1.0, 0.3333, 0.3692], ["H", 0.3333, 1.0, 0.3471], ["H", 0.1667, 0.1667, 0.3471], ["H", 0.3333, 0.5, 0.3471], ["H", 0.5, 0.8333, 0.3471], ["H", 0.6667, 0.6667, 0.3471], ["H", 0.6667, 0.1667, 0.3471], ["H", 0.8333, 0.5, 0.3471], ["H", 0.0, 0.8333, 0.3471], ["H", 1.0, 0.3333, 0.3471], ["Ga", 0.002, 0.4973, 0.0041], ["Ga", 0.1634, 0.8256, 0.9968], ["Ga", 0.0036, 0.0002, 0.9967], ["Ga", 0.1675, 0.3364, 0.9996], ["Ga", 0.3381, 0.6664, 0.001], ["Ga", 0.3344, 0.161, 0.999], ["Ga", 0.4987, 0.5008, 0.0004], ["Ga", 0.6721, 0.8351, 0.0009], ["Ga", 0.5038, 0.9994, 0.9998], ["Ga", 0.6661, 0.3321, 0.0007], ["Ga", 0.8352, 0.665, 0.0004], ["Ga", 0.8375, 0.1687, 0.9999], ["N", 0.1708, 0.6673, 0.014], ["N", 0.3323, 0.9926, 0.0127], ["N", 0.1703, 0.1681, 0.0118], ["N", 0.3335, 0.4974, 0.0148], ["N", 0.5056, 0.8363, 0.0141], ["N", 0.4975, 0.3308, 0.0136], ["N", 0.6681, 0.6661, 0.014], ["N", 0.8397, 0.0026, 0.0141], ["N", 0.668, 0.1673, 0.014], ["N", 0.8315, 0.4974, 0.0147], ["N", 0.0019, 0.8313, 0.0137], ["N", 0.0016, 0.331, 0.0155], ["Ga", 0.1681, 0.6684, 0.0563], ["Ga", 0.3327, 0.9983, 0.0555], ["Ga", 0.1667, 0.1665, 0.0551], ["Ga", 0.333, 0.4991, 0.0566], ["Ga", 0.5012, 0.8343, 0.0564], ["Ga", 0.4991, 0.3326, 0.0561], ["Ga", 0.6671, 0.6668, 0.0563], ["Ga", 0.8352, 0.0007, 0.0559], ["Ga", 0.6672, 0.1667, 0.0563], ["Ga", 0.8324, 0.4998, 0.0569], ["Ga", 0.0008, 0.8337, 0.0556], ["Ga", 0.0002, 0.3321, 0.057], ["N", 0.0, 0.5, 0.0702], ["N", 0.1667, 0.8333, 0.0702], ["N", 0.0, 0.0, 0.0702], ["N", 0.1667, 0.3333, 0.0702], ["N", 0.3333, 0.6667, 0.0702], ["N", 0.3333, 0.1667, 0.0702], ["N", 0.5, 0.5, 0.0702], ["N", 0.6667, 0.8333, 0.0702], ["N", 0.5, 0.0, 0.0702], ["N", 0.6667, 0.3333, 0.0702], ["N", 0.8333, 0.6667, 0.0702], ["N", 0.8333, 0.1667, 0.0702], ["Ga", 0.0, 0.5, 0.1126], ["Ga", 0.1667, 0.8333, 0.1126], ["Ga", 0.0, 0.0, 0.1126], ["Ga", 0.1667, 0.3333, 0.1126], ["Ga", 0.3333, 0.6667, 0.1126], ["Ga", 0.3333, 0.1667, 0.1126], ["Ga", 0.5, 0.5, 0.1126], ["Ga", 0.6667, 0.8333, 0.1126], ["Ga", 0.5, 0.0, 0.1126], ["Ga", 0.6667, 0.3333, 0.1126], ["Ga", 0.8333, 0.6667, 0.1126], ["Ga", 0.8333, 0.1667, 0.1126], ["N", 0.1667, 0.6667, 0.1265], ["N", 0.3333, 1.0, 0.1265], ["N", 0.1667, 0.1667, 0.1265], ["N", 0.3333, 0.5, 0.1265], ["N", 0.5, 0.8333, 0.1265], ["N", 0.5, 0.3333, 0.1265], ["N", 0.6667, 0.6667, 0.1265], ["N", 0.8333, 1.0, 0.1265], ["N", 0.6667, 0.1667, 0.1265], ["N", 0.8333, 0.5, 0.1265], ["N", 0.0, 0.8333, 0.1265], ["N", 1.0, 0.3333, 0.1265], ["Ga", 0.1667, 0.6667, 0.1689], ["Ga", 0.3333, 1.0, 0.1689], ["Ga", 0.1667, 0.1667, 0.1689], ["Ga", 0.3333, 0.5, 0.1689], ["Ga", 0.5, 0.8333, 0.1689], ["Ga", 0.5, 0.3333, 0.1689], ["Ga", 0.6667, 0.6667, 0.1689], ["Ga", 0.8333, 1.0, 0.1689], ["Ga", 0.6667, 0.1667, 0.1689], ["Ga", 0.8333, 0.5, 0.1689], ["Ga", 0.0, 0.8333, 0.1689], ["Ga", 1.0, 0.3333, 0.1689], ["N", 0.0, 0.5, 0.1828], ["N", 0.1667, 0.8333, 0.1828], ["N", 0.0, 0.0, 0.1828], ["N", 0.1667, 0.3333, 0.1828], ["N", 0.3333, 0.6667, 0.1828], ["N", 0.3333, 0.1667, 0.1828], ["N", 0.5, 0.5, 0.1828], ["N", 0.6667, 0.8333, 0.1828], ["N", 0.5, 0.0, 0.1828], ["N", 0.6667, 0.3333, 0.1828], ["N", 0.8333, 0.6667, 0.1828], ["N", 0.8333, 0.1667, 0.1828], ["Ga", 0.0, 0.5, 0.2253], ["Ga", 0.1667, 0.8333, 0.2253], ["Ga", 0.0, 0.0, 0.2253], ["Ga", 0.1667, 0.3333, 0.2253], ["Ga", 0.3333, 0.6667, 0.2253], ["Ga", 0.3333, 0.1667, 0.2253], ["Ga", 0.5, 0.5, 0.2253], ["Ga", 0.6667, 0.8333, 0.2253], ["Ga", 0.5, 0.0, 0.2253], ["Ga", 0.6667, 0.3333, 0.2253], ["Ga", 0.8333, 0.6667, 0.2253], ["Ga", 0.8333, 0.1667, 0.2253], ["N", 0.1667, 0.6667, 0.2391], ["N", 0.3333, 1.0, 0.2391], ["N", 0.1667, 0.1667, 0.2391], ["N", 0.3333, 0.5, 0.2391], ["N", 0.5, 0.8333, 0.2391], ["N", 0.5, 0.3333, 0.2391], ["N", 0.6667, 0.6667, 0.2391], ["N", 0.8333, 1.0, 0.2391], ["N", 0.6667, 0.1667, 0.2391], ["N", 0.8333, 0.5, 0.2391], ["N", 0.0, 0.8333, 0.2391], ["N", 1.0, 0.3333, 0.2391], ["H", 0.3333, 1.0, 0.2613], ["H", 0.1667, 0.1667, 0.2613], ["H", 0.3333, 0.5, 0.2613], ["H", 0.5, 0.8333, 0.2613], ["H", 0.6667, 0.6667, 0.2613], ["H", 0.6667, 0.1667, 0.2613], ["H", 0.8333, 0.5, 0.2613], ["H", 0.0, 0.8333, 0.2613], ["H", 1.0, 0.3333, 0.2613], ["O", 0.6644, 0.7518, 0.7028], ["O", 0.3855, 0.6972, 0.8618], ["O", 0.1885, 0.2652, 0.8638], ["Ta", 0.8237, 0.5068, 0.6728], ["O", 0.401, 0.0597, 0.7971], ["Ta", 0.9907, 0.3126, 0.9367], ["O", 0.0673, 0.5039, 0.8091], ["O", 0.6, 0.9951, 0.7968], ["Ta", 0.9072, 0.255, 0.7367], ["O", 0.8614, 0.5654, 0.7973], ["Al", 0.9206, 0.3401, 0.8213], ["O", 0.1566, 0.3746, 0.9601], ["N", 0.9003, 0.7387, 0.849], ["O", 0.6367, 0.8447, 0.843], ["O", 0.9998, 0.6668, 0.6877], ["O", 0.3416, 0.7462, 0.8109], ["O", 0.8947, 0.9393, 0.6843], ["Ta", 0.3716, 0.5533, 0.932], ["N", 0.3085, 0.8392, 0.6925], ["Al", 0.6497, 0.6871, 0.6666], ["Ta", 0.2139, 0.0154, 0.7991], ["Ta", 0.0426, 0.6045, 0.7763], ["Al", 0.5106, 0.1607, 0.9438], ["Al", 0.5948, 0.3494, 0.8837], ["O", 0.1963, 0.0259, 0.7597], ["O", 0.2372, 0.5861, 0.913], ["N", 0.9723, 0.953, 0.8021], ["O", 0.4784, 0.0114, 0.8527], ["Al", 0.5739, 0.7853, 0.7305], ["Al", 0.8404, 0.837, 0.7752], ["O", 0.8742, 0.1595, 0.6472], ["Ta", 0.5006, 0.891, 0.8279], ["O", 0.2188, 0.3564, 0.7047], ["O", 0.9441, 0.4493, 0.7534], ["N", 0.4908, 0.5283, 0.6528], ["Ta", 0.8512, 0.879, 0.8343], ["N", 0.8393, 0.1764, 0.9588], ["O", 0.3821, 0.667, 0.9636], ["O", 0.7169, 0.8574, 0.7535], ["O", 0.324, 0.3743, 0.917], ["O", 0.7077, 0.9916, 0.9088], ["Al", 0.7904, 0.9969, 0.666], ["O", 0.1284, 0.9441, 0.6993], ["O", 0.5097, 0.5088, 0.9601], ["O", 0.7627, 0.4555, 0.8608], ["N", 0.0119, 0.978, 0.9566], ["O", 0.7541, 0.2863, 0.8077], ["Ta", 0.0077, 0.8537, 0.6691], ["Al", 0.009, 0.2193, 0.8596], ["O", 0.3324, 0.2201, 0.6483], ["O", 0.5214, 0.1566, 0.704], ["N", 0.8217, 0.6472, 0.9574], ["O", 0.094, 0.3156, 0.763], ["O", 0.9229, 0.8359, 0.7415], ["Ta", 0.736, 0.5638, 0.8246], ["O", 0.8316, 0.8247, 0.9073], ["O", 0.6295, 0.3298, 0.9598], ["O", 0.1621, 0.3454, 0.6498], ["Al", 0.838, 0.9137, 0.7215], ["O", 0.7292, 0.7126, 0.8025], ["O", 0.1285, 0.7982, 0.6447], ["Ta", 0.287, 0.736, 0.7306], ["Al", 0.7972, 0.665, 0.8864], ["O", 0.9451, 0.6507, 0.9006], ["Al", 0.4403, 0.3307, 0.7843], ["N", 0.1196, 0.6392, 0.8594], ["O", 0.5312, 0.19, 0.9063], ["O", 0.5059, 0.0115, 0.6497], ["O", 0.7255, 0.4493, 0.7063], ["Al", 0.2341, 0.5918, 0.8322], ["O", 0.2742, 0.4515, 0.8237], ["N", 0.5484, 0.2889, 0.7616], ["O", 0.412, 0.6344, 0.7294], ["Al", 0.1013, 0.8929, 0.7355], ["Ta", 0.3546, 0.0578, 0.8757], ["Al", 0.1715, 0.9865, 0.9418], ["Al", 0.0835, 0.7728, 0.8422], ["O", 0.3095, 0.8863, 0.8968], ["N", 0.8094, 0.6668, 0.6545], ["O", 0.4524, 0.3568, 0.703], ["O", 0.1146, 0.7938, 0.8036], ["O", 0.7071, 0.8636, 0.9608], ["N", 0.2671, 0.2189, 0.8054], ["Ta", 0.5071, 0.9978, 0.69], ["Al", 0.564, 0.3145, 0.7223], ["O", 0.9194, 0.0947, 0.7298], ["O", 0.2075, 0.9629, 0.8467], ["O", 0.5192, 0.6717, 0.9082], ["N", 0.7232, 0.173, 0.749], ["O", 0.6803, 0.0018, 0.6922], ["Ta", 0.1792, 0.6805, 0.6709], ["Al", 0.2648, 0.7146, 0.8869], ["O", 0.7068, 0.3628, 0.6477], ["O", 0.9884, 0.4917, 0.9644], ["O", 0.4856, 0.8867, 0.7315], ["O", 0.664, 0.4969, 0.9079], ["Al", 0.8425, 0.8305, 0.946], ["N", 0.1343, 0.8031, 0.9542], ["Ta", 0.6166, 0.1745, 0.7807], ["O", 0.9972, 0.2339, 0.8188], ["Al", 0.9478, 0.4954, 0.8772], ["O", 0.94, 0.3423, 0.8595], ["O", 0.9429, 0.4348, 0.9138], ["O", 0.9938, 0.4806, 0.6504], ["Al", 0.6885, 0.0073, 0.9449], ["O", 0.3402, 0.116, 0.9586], ["O", 0.2156, 0.0705, 0.9062], ["Al", 0.5491, 0.7085, 0.8711], ["Ta", 0.2595, 0.4502, 0.7401], ["O", 0.544, 0.0283, 0.9586], ["O", 0.1787, 0.5745, 0.7045], ["O", 0.924, 0.3162, 0.6976], ["Al", 0.0019, 0.3246, 0.664], ["O", 0.216, 0.5873, 0.7617], ["N", 0.1394, 0.7577, 0.7467], ["O", 0.3746, 0.4168, 0.7625], ["O", 0.2991, 0.6654, 0.6453], ["Al", 0.1954, 0.2236, 0.9009], ["Al", 0.864, 0.0058, 0.8985], ["Al", 0.3372, 0.3245, 0.8402], ["O", 0.5425, 0.4325, 0.8152], ["N", 0.4291, 0.2566, 0.8635], ["Al", 0.1546, 0.3019, 0.7997], ["O", 0.6839, 0.842, 0.6459], ["Al", 0.6467, 0.4907, 0.9456], ["Ta", 0.9833, 0.6297, 0.9405], ["N", 0.9105, 0.0276, 0.8607], ["Ta", 0.3486, 0.3621, 0.6723], ["O", 0.0487, 0.9863, 0.641], ["O", 0.6471, 0.6273, 0.8612], ["N", 0.0133, 0.1962, 0.9078]]}, "structure_after_r2scan": {"lattice_angstrom": [[9.567, 5.524, 0.0], [-9.567, 5.524, 0.0], [0.0, 0.0, 46.118]], "sites_fractional": [["Ga", 0.0003, 0.5002, 0.6075], ["Ga", 0.1629, 0.8314, 0.6062], ["Ga", 0.0027, 0.9977, 0.6045], ["Ga", 0.1656, 0.3321, 0.6093], ["Ga", 0.3313, 0.6643, 0.6072], ["Ga", 0.3317, 0.1702, 0.6099], ["Ga", 0.4968, 0.4985, 0.6102], ["Ga", 0.6656, 0.83, 0.606], ["Ga", 0.5005, 0.9998, 0.61], ["Ga", 0.6694, 0.3341, 0.6092], ["Ga", 0.8288, 0.6641, 0.6109], ["Ga", 0.8337, 0.1623, 0.6081], ["N", 0.1651, 0.6653, 0.5934], ["N", 0.3335, 0.0022, 0.5962], ["N", 0.1674, 0.1692, 0.5938], ["N", 0.3306, 0.4973, 0.5945], ["N", 0.4988, 0.8335, 0.5947], ["N", 0.502, 0.3333, 0.5955], ["N", 0.6644, 0.6621, 0.5944], ["N", 0.8336, 0.9986, 0.5936], ["N", 0.6681, 0.1657, 0.5955], ["N", 0.8346, 0.502, 0.5949], ["N", 0.9942, 0.8256, 0.593], ["N", 0.9984, 0.3314, 0.595], ["Ga", 0.1663, 0.6662, 0.5516], ["Ga", 0.3339, 0.0012, 0.5528], ["Ga", 0.1678, 0.1682, 0.5518], ["Ga", 0.3332, 0.4993, 0.5524], ["Ga", 0.4995, 0.8337, 0.5522], ["Ga", 0.5005, 0.3338, 0.553], ["Ga", 0.6667, 0.6651, 0.5523], ["Ga", 0.8333, 0.0002, 0.5514], ["Ga", 0.6668, 0.1669, 0.5527], ["Ga", 0.8336, 0.5012, 0.5525], ["Ga", 0.9982, 0.8308, 0.5514], ["Ga", 0.0003, 0.3331, 0.5523], ["N", 0.0, 0.5, 0.5382], ["N", 0.1667, 0.8333, 0.5382], ["N", 0.0, 0.0, 0.5382], ["N", 0.1667, 0.3333, 0.5382], ["N", 0.3333, 0.6667, 0.5382], ["N", 0.3333, 0.1667, 0.5382], ["N", 0.5, 0.5, 0.5382], ["N", 0.6667, 0.8333, 0.5382], ["N", 0.5, 0.0, 0.5382], ["N", 0.6667, 0.3333, 0.5382], ["N", 0.8333, 0.6667, 0.5382], ["N", 0.8333, 0.1667, 0.5382], ["Ga", 0.0, 0.5, 0.4958], ["Ga", 0.1667, 0.8333, 0.4958], ["Ga", 0.0, 0.0, 0.4958], ["Ga", 0.1667, 0.3333, 0.4958], ["Ga", 0.3333, 0.6667, 0.4958], ["Ga", 0.3333, 0.1667, 0.4958], ["Ga", 0.5, 0.5, 0.4958], ["Ga", 0.6667, 0.8333, 0.4958], ["Ga", 0.5, 0.0, 0.4958], ["Ga", 0.6667, 0.3333, 0.4958], ["Ga", 0.8333, 0.6667, 0.4958], ["Ga", 0.8333, 0.1667, 0.4958], ["N", 0.1667, 0.6667, 0.4819], ["N", 0.3333, 1.0, 0.4819], ["N", 0.1667, 0.1667, 0.4819], ["N", 0.3333, 0.5, 0.4819], ["N", 0.5, 0.8333, 0.4819], ["N", 0.5, 0.3333, 0.4819], ["N", 0.6667, 0.6667, 0.4819], ["N", 0.8333, 1.0, 0.4819], ["N", 0.6667, 0.1667, 0.4819], ["N", 0.8333, 0.5, 0.4819], ["N", 0.0, 0.8333, 0.4819], ["N", 1.0, 0.3333, 0.4819], ["Ga", 0.1667, 0.6667, 0.4394], ["Ga", 0.3333, 1.0, 0.4394], ["Ga", 0.1667, 0.1667, 0.4394], ["Ga", 0.3333, 0.5, 0.4394], ["Ga", 0.5, 0.8333, 0.4394], ["Ga", 0.5, 0.3333, 0.4394], ["Ga", 0.6667, 0.6667, 0.4394], ["Ga", 0.8333, 1.0, 0.4394], ["Ga", 0.6667, 0.1667, 0.4394], ["Ga", 0.8333, 0.5, 0.4394], ["Ga", 0.0, 0.8333, 0.4394], ["Ga", 1.0, 0.3333, 0.4394], ["N", 0.0, 0.5, 0.4256], ["N", 0.1667, 0.8333, 0.4256], ["N", 0.0, 0.0, 0.4256], ["N", 0.1667, 0.3333, 0.4256], ["N", 0.3333, 0.6667, 0.4256], ["N", 0.3333, 0.1667, 0.4256], ["N", 0.5, 0.5, 0.4256], ["N", 0.6667, 0.8333, 0.4256], ["N", 0.5, 0.0, 0.4256], ["N", 0.6667, 0.3333, 0.4256], ["N", 0.8333, 0.6667, 0.4256], ["N", 0.8333, 0.1667, 0.4256], ["Ga", 0.0, 0.5, 0.3831], ["Ga", 0.1667, 0.8333, 0.3831], ["Ga", 0.0, 0.0, 0.3831], ["Ga", 0.1667, 0.3333, 0.3831], ["Ga", 0.3333, 0.6667, 0.3831], ["Ga", 0.3333, 0.1667, 0.3831], ["Ga", 0.5, 0.5, 0.3831], ["Ga", 0.6667, 0.8333, 0.3831], ["Ga", 0.5, 0.0, 0.3831], ["Ga", 0.6667, 0.3333, 0.3831], ["Ga", 0.8333, 0.6667, 0.3831], ["Ga", 0.8333, 0.1667, 0.3831], ["N", 0.1667, 0.6667, 0.3692], ["N", 0.3333, 1.0, 0.3692], ["N", 0.1667, 0.1667, 0.3692], ["N", 0.3333, 0.5, 0.3692], ["N", 0.5, 0.8333, 0.3692], ["N", 0.5, 0.3333, 0.3692], ["N", 0.6667, 0.6667, 0.3692], ["N", 0.8333, 1.0, 0.3692], ["N", 0.6667, 0.1667, 0.3692], ["N", 0.8333, 0.5, 0.3692], ["N", 0.0, 0.8333, 0.3692], ["N", 1.0, 0.3333, 0.3692], ["H", 0.3333, 1.0, 0.3471], ["H", 0.1667, 0.1667, 0.3471], ["H", 0.3333, 0.5, 0.3471], ["H", 0.5, 0.8333, 0.3471], ["H", 0.6667, 0.6667, 0.3471], ["H", 0.6667, 0.1667, 0.3471], ["H", 0.8333, 0.5, 0.3471], ["H", 0.0, 0.8333, 0.3471], ["H", 1.0, 0.3333, 0.3471], ["Ga", 0.0009, 0.5, 0.004], ["Ga", 0.1623, 0.8278, 0.9969], ["Ga", 0.0028, 0.0022, 0.9969], ["Ga", 0.1665, 0.3386, 0.9996], ["Ga", 0.3374, 0.6685, 0.0011], ["Ga", 0.3335, 0.1634, 0.999], ["Ga", 0.4979, 0.5027, 0.0002], ["Ga", 0.6712, 0.8376, 0.0008], ["Ga", 0.5025, 0.0017, 0.9997], ["Ga", 0.6656, 0.3345, 0.0005], ["Ga", 0.8346, 0.668, 0.0002], ["Ga", 0.8367, 0.171, 0.9998], ["N", 0.1703, 0.6693, 0.0139], ["N", 0.3316, 0.995, 0.0127], ["N", 0.1699, 0.1706, 0.0119], ["N", 0.3332, 0.4996, 0.0147], ["N", 0.5049, 0.8386, 0.014], ["N", 0.4971, 0.3329, 0.0135], ["N", 0.6673, 0.6684, 0.0139], ["N", 0.8389, 0.0048, 0.0141], ["N", 0.6672, 0.1696, 0.0139], ["N", 0.8306, 0.4998, 0.0146], ["N", 0.0015, 0.8333, 0.0138], ["N", 0.0009, 0.3336, 0.0154], ["Ga", 0.168, 0.6687, 0.0563], ["Ga", 0.3326, 0.9985, 0.0555], ["Ga", 0.1667, 0.1668, 0.0551], ["Ga", 0.333, 0.4993, 0.0565], ["Ga", 0.5012, 0.8347, 0.0563], ["Ga", 0.499, 0.333, 0.056], ["Ga", 0.6671, 0.6671, 0.0562], ["Ga", 0.8351, 0.001, 0.0559], ["Ga", 0.667, 0.1671, 0.0562], ["Ga", 0.8321, 0.5001, 0.0567], ["Ga", 0.0006, 0.8338, 0.0556], ["Ga", 0.0, 0.3324, 0.057], ["N", 0.0, 0.5, 0.0702], ["N", 0.1667, 0.8333, 0.0702], ["N", 0.0, 0.0, 0.0702], ["N", 0.1667, 0.3333, 0.0702], ["N", 0.3333, 0.6667, 0.0702], ["N", 0.3333, 0.1667, 0.0702], ["N", 0.5, 0.5, 0.0702], ["N", 0.6667, 0.8333, 0.0702], ["N", 0.5, 0.0, 0.0702], ["N", 0.6667, 0.3333, 0.0702], ["N", 0.8333, 0.6667, 0.0702], ["N", 0.8333, 0.1667, 0.0702], ["Ga", 0.0, 0.5, 0.1126], ["Ga", 0.1667, 0.8333, 0.1126], ["Ga", 0.0, 0.0, 0.1126], ["Ga", 0.1667, 0.3333, 0.1126], ["Ga", 0.3333, 0.6667, 0.1126], ["Ga", 0.3333, 0.1667, 0.1126], ["Ga", 0.5, 0.5, 0.1126], ["Ga", 0.6667, 0.8333, 0.1126], ["Ga", 0.5, 0.0, 0.1126], ["Ga", 0.6667, 0.3333, 0.1126], ["Ga", 0.8333, 0.6667, 0.1126], ["Ga", 0.8333, 0.1667, 0.1126], ["N", 0.1667, 0.6667, 0.1265], ["N", 0.3333, 1.0, 0.1265], ["N", 0.1667, 0.1667, 0.1265], ["N", 0.3333, 0.5, 0.1265], ["N", 0.5, 0.8333, 0.1265], ["N", 0.5, 0.3333, 0.1265], ["N", 0.6667, 0.6667, 0.1265], ["N", 0.8333, 1.0, 0.1265], ["N", 0.6667, 0.1667, 0.1265], ["N", 0.8333, 0.5, 0.1265], ["N", 0.0, 0.8333, 0.1265], ["N", 1.0, 0.3333, 0.1265], ["Ga", 0.1667, 0.6667, 0.1689], ["Ga", 0.3333, 1.0, 0.1689], ["Ga", 0.1667, 0.1667, 0.1689], ["Ga", 0.3333, 0.5, 0.1689], ["Ga", 0.5, 0.8333, 0.1689], ["Ga", 0.5, 0.3333, 0.1689], ["Ga", 0.6667, 0.6667, 0.1689], ["Ga", 0.8333, 1.0, 0.1689], ["Ga", 0.6667, 0.1667, 0.1689], ["Ga", 0.8333, 0.5, 0.1689], ["Ga", 0.0, 0.8333, 0.1689], ["Ga", 1.0, 0.3333, 0.1689], ["N", 0.0, 0.5, 0.1828], ["N", 0.1667, 0.8333, 0.1828], ["N", 0.0, 0.0, 0.1828], ["N", 0.1667, 0.3333, 0.1828], ["N", 0.3333, 0.6667, 0.1828], ["N", 0.3333, 0.1667, 0.1828], ["N", 0.5, 0.5, 0.1828], ["N", 0.6667, 0.8333, 0.1828], ["N", 0.5, 0.0, 0.1828], ["N", 0.6667, 0.3333, 0.1828], ["N", 0.8333, 0.6667, 0.1828], ["N", 0.8333, 0.1667, 0.1828], ["Ga", 0.0, 0.5, 0.2253], ["Ga", 0.1667, 0.8333, 0.2253], ["Ga", 0.0, 0.0, 0.2253], ["Ga", 0.1667, 0.3333, 0.2253], ["Ga", 0.3333, 0.6667, 0.2253], ["Ga", 0.3333, 0.1667, 0.2253], ["Ga", 0.5, 0.5, 0.2253], ["Ga", 0.6667, 0.8333, 0.2253], ["Ga", 0.5, 0.0, 0.2253], ["Ga", 0.6667, 0.3333, 0.2253], ["Ga", 0.8333, 0.6667, 0.2253], ["Ga", 0.8333, 0.1667, 0.2253], ["N", 0.1667, 0.6667, 0.2391], ["N", 0.3333, 1.0, 0.2391], ["N", 0.1667, 0.1667, 0.2391], ["N", 0.3333, 0.5, 0.2391], ["N", 0.5, 0.8333, 0.2391], ["N", 0.5, 0.3333, 0.2391], ["N", 0.6667, 0.6667, 0.2391], ["N", 0.8333, 1.0, 0.2391], ["N", 0.6667, 0.1667, 0.2391], ["N", 0.8333, 0.5, 0.2391], ["N", 0.0, 0.8333, 0.2391], ["N", 1.0, 0.3333, 0.2391], ["H", 0.3333, 1.0, 0.2613], ["H", 0.1667, 0.1667, 0.2613], ["H", 0.3333, 0.5, 0.2613], ["H", 0.5, 0.8333, 0.2613], ["H", 0.6667, 0.6667, 0.2613], ["H", 0.6667, 0.1667, 0.2613], ["H", 0.8333, 0.5, 0.2613], ["H", 0.0, 0.8333, 0.2613], ["H", 1.0, 0.3333, 0.2613], ["O", 0.6323, 0.7089, 0.7006], ["O", 0.386, 0.71, 0.862], ["O", 0.1848, 0.2723, 0.8643], ["Ta", 0.8307, 0.4939, 0.6749], ["O", 0.4046, 0.0716, 0.7989], ["Ta", 0.9875, 0.316, 0.9368], ["O", 0.0721, 0.5159, 0.8093], ["O", 0.5991, 0.001, 0.7963], ["Ta", 0.9231, 0.2936, 0.7357], ["O", 0.8696, 0.5773, 0.7979], ["Al", 0.9241, 0.3534, 0.8213], ["O", 0.1519, 0.3764, 0.9603], ["N", 0.9007, 0.7506, 0.8493], ["O", 0.6344, 0.8516, 0.8426], ["O", 0.0032, 0.665, 0.6884], ["O", 0.3373, 0.7576, 0.8115], ["O", 0.8846, 0.9255, 0.6878], ["Ta", 0.3699, 0.5593, 0.9316], ["N", 0.3166, 0.8509, 0.6929], ["Al", 0.6466, 0.6691, 0.6659], ["Ta", 0.2199, 0.0301, 0.8], ["Ta", 0.0559, 0.6257, 0.7775], ["Al", 0.5092, 0.1662, 0.9436], ["Al", 0.5951, 0.3586, 0.8833], ["O", 0.2092, 0.0474, 0.7604], ["O", 0.2364, 0.5939, 0.9126], ["N", 0.9668, 0.9657, 0.8024], ["O", 0.4784, 0.0196, 0.8533], ["Al", 0.5959, 0.8094, 0.7241], ["Al", 0.8394, 0.8476, 0.775], ["O", 0.8649, 0.1514, 0.6494], ["Ta", 0.4986, 0.8997, 0.828], ["O", 0.2361, 0.3807, 0.7051], ["O", 0.9539, 0.4757, 0.7523], ["N", 0.4875, 0.5152, 0.651], ["Ta", 0.8478, 0.8893, 0.8343], ["N", 0.8358, 0.18, 0.9587], ["O", 0.3778, 0.6699, 0.9634], ["O", 0.7372, 0.8853, 0.7491], ["O", 0.3191, 0.3794, 0.9171], ["O", 0.7025, 0.9961, 0.9087], ["Al", 0.7867, 0.9817, 0.667], ["O", 0.1266, 0.9454, 0.6997], ["O", 0.5083, 0.513, 0.9599], ["O", 0.7624, 0.4646, 0.8605], ["N", 0.0106, 0.9829, 0.9567], ["O", 0.7561, 0.295, 0.808], ["Ta", 0.002, 0.846, 0.6703], ["Al", 0.0069, 0.2283, 0.8593], ["O", 0.3229, 0.2104, 0.6484], ["O", 0.539, 0.1651, 0.7038], ["N", 0.8211, 0.6531, 0.9573], ["O", 0.1052, 0.339, 0.7628], ["O", 0.9439, 0.8647, 0.7438], ["Ta", 0.7392, 0.5742, 0.8242], ["O", 0.8293, 0.8317, 0.9073], ["O", 0.6289, 0.335, 0.9596], ["O", 0.1546, 0.3374, 0.6503], ["Al", 0.8845, 0.9669, 0.7247], ["O", 0.7286, 0.7196, 0.8011], ["O", 0.1324, 0.804, 0.6459], ["Ta", 0.3042, 0.7565, 0.7326], ["Al", 0.7959, 0.674, 0.8861], ["O", 0.9413, 0.655, 0.9005], ["Al", 0.4451, 0.337, 0.7846], ["N", 0.1198, 0.6506, 0.8597], ["O", 0.5297, 0.1978, 0.9061], ["O", 0.5219, 0.0127, 0.6497], ["O", 0.7265, 0.4516, 0.7074], ["Al", 0.2348, 0.6027, 0.833], ["O", 0.277, 0.4634, 0.8245], ["N", 0.5487, 0.2884, 0.7616], ["O", 0.4287, 0.6634, 0.734], ["Al", 0.118, 0.9115, 0.7368], ["Ta", 0.3552, 0.0679, 0.8763], ["Al", 0.1695, 0.9913, 0.9418], ["Al", 0.083, 0.7849, 0.8427], ["O", 0.3083, 0.896, 0.8977], ["N", 0.813, 0.6584, 0.6547], ["O", 0.4491, 0.3463, 0.7021], ["O", 0.1156, 0.8076, 0.804], ["O", 0.7051, 0.8681, 0.9607], ["N", 0.2703, 0.2327, 0.8057], ["Ta", 0.5135, 0.0018, 0.6903], ["Al", 0.5652, 0.3165, 0.7225], ["O", 0.9524, 0.1451, 0.7238], ["O", 0.2072, 0.9745, 0.8472], ["O", 0.5171, 0.6761, 0.9076], ["N", 0.7453, 0.1924, 0.7497], ["O", 0.6708, 0.969, 0.6946], ["Ta", 0.1872, 0.6871, 0.6727], ["Al", 0.2642, 0.7253, 0.8873], ["O", 0.7102, 0.3608, 0.6483], ["O", 0.986, 0.497, 0.9644], ["O", 0.4962, 0.9109, 0.7323], ["O", 0.6621, 0.5046, 0.9076], ["Al", 0.8414, 0.836, 0.9459], ["N", 0.1306, 0.8069, 0.9543], ["Ta", 0.625, 0.1815, 0.7805], ["O", 0.0004, 0.2473, 0.8185], ["Al", 0.9474, 0.5049, 0.8774], ["O", 0.9414, 0.3535, 0.8594], ["O", 0.9416, 0.44, 0.9136], ["O", 0.0011, 0.4829, 0.649], ["Al", 0.6851, 0.0111, 0.9448], ["O", 0.3391, 0.1201, 0.9586], ["O", 0.2129, 0.0776, 0.9063], ["Al", 0.5475, 0.7157, 0.8706], ["Ta", 0.2778, 0.4735, 0.7408], ["O", 0.5413, 0.0328, 0.9585], ["O", 0.1912, 0.5882, 0.7067], ["O", 0.914, 0.347, 0.6952], ["Al", 0.9958, 0.3233, 0.6638], ["O", 0.2244, 0.6051, 0.763], ["N", 0.1559, 0.7782, 0.7482], ["O", 0.3864, 0.4286, 0.7624], ["O", 0.3016, 0.6683, 0.6461], ["Al", 0.1898, 0.2282, 0.9013], ["Al", 0.8591, 0.0119, 0.8982], ["Al", 0.3333, 0.3325, 0.8411], ["O", 0.5504, 0.4399, 0.8145], ["N", 0.4279, 0.2661, 0.8637], ["Al", 0.1584, 0.3168, 0.7995], ["O", 0.6875, 0.8315, 0.6456], ["Al", 0.6461, 0.4965, 0.9453], ["Ta", 0.9824, 0.6342, 0.9402], ["N", 0.9055, 0.0374, 0.8603], ["Ta", 0.3466, 0.3576, 0.6721], ["O", 0.0257, 0.9767, 0.6427], ["O", 0.6461, 0.636, 0.8606], ["N", 0.008, 0.1993, 0.908]]}, "definitions": "The barrier for holes is the channel's valence edge less the insulator's, and that for electrons is the insulator's conduction edge less the channel's. By our own rule, the glass's valence edge passes over one filled level for every 20 anions, which in oxides usually puts it 0.2 to 0.7 eV under the highest, and with nitrogen can put it further. Its conduction edge passes over up to as many empty levels that are spread over fewer than ten atoms.", "run_times": ["r²SCAN and HSE06 on the channel's crystal (4 atoms): 11 s on 16 vCPUs (Intel Xeon).", "melt, quench and vibrations of the glass with PET-MAD, 6 runs (109 atoms): 1,528 to 2,719 s each on 4 vCPUs (AMD EPYC).", "r²SCAN relaxation of the glass in the DFT code, 6 runs (109 atoms): 95 to 395 s each on 16 vCPUs (AMD EPYC).", "levels of the glass in the DFT code, once with HSE06 and twice with dielectric-dependent PBE0, 6 runs (109 atoms): 181 to 647 s each on 16 vCPUs (AMD EPYC, Intel Xeon).", "melt and quench of the insulator on the channel with PET-MAD, 10 runs (299 atoms): 1,351 to 4,237 s each on 16 vCPUs (AMD EPYC).", "r²SCAN relaxation of the stack in the DFT code, 10 runs (389 atoms): 424 to 868 s each on 16 vCPUs (AMD EPYC, Intel Xeon)."]}